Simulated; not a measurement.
{"formula": "Pd2Pt2SeS3", "space_group": "P-4m2", "property": "orbital make-up of the electronic states", "method": {"name": "r²SCAN, with Löwdin's projections of the states", "program": "our DFT code", "known_error": "In our tests on 61 crystals, our DFT code and VASP agreed within 0.05 eV on a centre and 1 point on a share nine times in ten, but another choice of orbitals often changes a share by 10 to 60% of itself, and typically moves a centre by 0.1 eV, or by 0.3 for an early metal's d and 0.7 for a metal's p."}, "notes": ["Our DFT code projects the states on free atoms' orbitals, made orthogonal by Löwdin's method, and our own script averages over energy, so counts and shares are approximate.", "A shell's centre is the mean energy of the middle 80% of its filled states, over all its element's atoms, and its marks are the means around their 10% and 90% points. Its count includes its share of the bonds, so a formally empty shell has one too.", "Energies are from the Fermi level, and states are counted down to −12 eV, or −17 for Se 4p and S 3p. A shell may have gaps between its marks, so its centre is a mean and needn't be a level. Weight in a distant band can pull a mark far out, and the centre too.", "Densities of states are of both spins, and are converged to about 5%, except beside narrow peaks and in dips. Those at the Fermi level are averaged over about 0.1 eV, so beside a steep edge they take in its tail.", "The rest of the states lies in shells that aren't named, such as most elements' outer s, or in no orbital, as between the atoms. Most metals' empty p shells aren't projected on, so their neighbours' counts and shares take in part of that weight.", "These states are calculated without spin–orbit coupling, which would split Pt 5d and Se 4p."], "caution": "The crystal's structure or ground state is in some doubt; see the notes after the results.", "structure": {"cell": {"a": 3.531, "c": 12.473}, "sites": [["Pd", "2g", 0, 0.5, 0.1338], ["Pt", "2g", 0, 0.5, 0.6215], ["Se", "1a", 0, 0, 0], ["S", "1d", 0, 0, 0.5], ["S", "2e", 0, 0, 0.2573]], "relaxed_in": "r²SCAN", "starting_structure": "a calculated one, made by putting other elements into a structure from the Materials Project or the Crystallography Open Database and relaxing it with the learned potential PET-OMat"}, "values": {"filled_shells": {"Pd 4d": {"electrons_per_atom": 9.0, "centre_eV": -2.62, "lower_mark_eV": -5.2, "upper_mark_eV": -1.1}, "Pt 5d": {"electrons_per_atom": 8.7, "centre_eV": -2.69, "lower_mark_eV": -6.0, "upper_mark_eV": -0.9}, "Se 4p": {"electrons_per_atom": 4.4, "centre_eV": -3.45, "lower_mark_eV": -5.9, "upper_mark_eV": -0.6}, "S 3p": {"electrons_per_atom": 4.4, "centre_eV": -4.33, "lower_mark_eV": -6.8, "upper_mark_eV": -0.9}}, "states_at_the_fermi_level_per_eV_per_atom": 0.066, "mean_states_per_eV_per_atom_in_ranges_from_the_fermi_level": {"−1.5 to 0 eV": 0.97, "−0.3 to 0 eV": null, "0 to 0.3 eV": 0.038, "0 to 1.5 eV": 0.15}, "shares_at_the_fermi_level_percent": {"Pt 5d": 41, "Pd 4d": 24, "S 3p": 15, "Se 4p": 6, "the rest": 14}, "states_at_the_fermi_level_per_eV_per_atom_of_its_element": {"Pd 4d": 0.064, "Pt 5d": 0.11, "Se 4p": 0.034, "S 3p": 0.026}}, "ground_state": {"method": "r²SCAN", "program": "our DFT code", "energy_above_hull_meV_per_atom": 20, "magnetic_order": "none"}, "notes_on_the_results": {"notes": ["No value is given for the mean density of states from −0.3 to 0 eV, since the k-mesh may be too coarse for it.", "Within 1.5 eV of the Fermi level the density of states, per eV and atom and averaged over about 0.1 eV, is highest (1.40) at −1.40 eV. It stays above half of that from −2.88 to −0.28 eV, which reaches beyond those 1.5 eV. Within 1.5 eV of the Fermi level it is lowest (0.038) at +0.10 eV.", "The remaining notes are on the crystal's structure and ground state.", "The ground state's bands, in r²SCAN, touch or overlap only slightly, and that functional can close a real gap."]}, "run_times": {"this_property": ["Our DFT code, r²SCAN single point with density of states (8 atoms, 300 k-points, 2,166-point k-mesh for the density of states): 23 s on 16 vCPUs (AMD EPYC)."]}}